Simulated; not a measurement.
{"formula": "K3CaHg2F9", "space_group": "P-3m1", "property": "spin–orbit splittings at the band edges", "method": {"name": "r²SCAN with spin–orbit coupling", "program": "dft", "known_error": "In our tests on 11 semiconductors with no atom heavier than tellurium, r²SCAN's split-off energies were typically 5% under the measured ones (in Carrier and Wei, arXiv:cond-mat/0403409), while its gaps are usually too narrow, and its spin splittings have had only one test against measurement (Sakano et al., arXiv:1205.3005)."}, "notes": ["The bands, and so the gap, were made self-consistent with spin–orbit coupling, with no atom moved.", "The crystal has an inversion, which with time reversal keeps every level twofold, so no band's spins are split.", "The remaining notes are on the crystal's structure and ground state.", "The gap of a halide in r²SCAN is typically 25 to 35% too narrow, by our tests.", "With spin–orbit coupling a gap in r²SCAN is usually too narrow, so it needn't be nearer the real one than the gap without."], "structure": {"cell": {"a": 6.347, "c": 7.788}, "sites": [["K", "1a", 0, 0, 0], ["K", "2d", "1/3", "2/3", 0.2781], ["Ca", "1b", 0, 0, 0.5], ["Hg", "2d", "1/3", "2/3", 0.8211], ["F", "3e", 0.5, 0, 0], ["F", "6i", 0.1571, 0.8429, 0.6763]], "relaxed_in": "r²SCAN", "starting_structure": "a calculated one from the Alexandria database"}, "values": {"r²SCAN_gap_without_the_coupling_eV": 2.69, "r²SCAN_gap_with_the_coupling_eV": 2.56, "valence_top_at": "Γ", "conduction_bottom_at": "Γ", "valence_spin_splitting_meV": 0, "valence_spin_splitting_coefficient_α_eV_Å": 0, "conduction_spin_splitting_meV": 0, "conduction_spin_splitting_coefficient_α_eV_Å": 0}, "ground_state": {"method": "r²SCAN", "program": "dft", "energy_above_hull_meV_per_atom": 54, "magnetic_order": "none"}, "notes_on_the_results": {"notes": ["Without the coupling, neither edge is a threefold level that lies clear of the other bands, so no split-off energy is given."]}, "run_times": {"this_property": ["r²SCAN+SOC single point with band energies (15 atoms, 36 k-points, with a search for the band edges over many further k-points): 20 s on 16 vCPUs (Intel Xeon)."]}}